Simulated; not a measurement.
{"formula": "Rb3Cu2Cl7", "space_group": "Ccce", "property": "band gap", "method": {"name": "HSE06, without phonons or spin–orbit coupling", "program": "dft", "known_error": "In our tests on 44 magnetic insulators of 3d metals, HSE06 missed the measured gap, mostly an edge of absorption, by 0.7 eV on average, and was usually too wide."}, "notes": ["HSE06's band edges were sought on its k-mesh, at points where the ground state's bands lie at or near their edges, and where its own levels pointed to a narrower gap. So a place that symmetry doesn't fix is usually taken from those bands, and is only rough.", "Coordinates of k are in the reciprocal axes of the conventional cell.", "The remaining notes are on the crystal's structure and ground state.", "r²SCAN+rVV10 can choose the wrong magnetic order, or give one to a crystal that really has none."], "values": {"band_gap_eV": 2.42, "gap_type": "indirect, but nearly direct", "valence_top_at": "zone-boundary point k = (0, 1, 0)", "conduction_bottom_at": "near k = (0.3, 0, 0)", "least_direct_gap_eV": 2.44, "least_direct_gap_at": "zone-boundary point k = (0, 1, 0)", "sizes_of_the_largest_moments_within_atomic_spheres_μB": {"Cu": 0.64}}, "structure": {"origin_choice": 2, "cell": {"a": 7.052, "b": 24.9, "c": 7.052}, "sites": [["Rb", "4a", 0, 0.25, 0.25], ["Rb", "8f", 0, 0.0703, 0.25], ["Cu", "8f", 0, 0.6543, 0.25], ["Cl", "4b", 0, 0.25, 0.75], ["Cl", "8f", 0, 0.5603, 0.25], ["Cl", "16i", 0.2255, 0.1572, 0.5245]], "relaxed_in": "r²SCAN+rVV10", "starting_structure": "a measured one from the Crystallography Open Database"}, "ground_state": {"method": "r²SCAN+rVV10", "program": "dft", "energy_above_hull_meV_per_atom": 0, "band_gap_eV": 0.63, "magnetic_order": "antiferromagnetic"}, "run_times": {"this_property": ["HSE06 single point with band energies (24 atoms, 15 k-points, bands at 7 k-points, spin-polarised): 4.1 min on 16 vCPUs (AMD EPYC)."]}}